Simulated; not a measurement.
{"formula": "Au3AlBi2", "space_group": "Pm", "property": "plasma frequency and Fermi velocity", "method": {"name": "r²SCAN", "program": "The DFT code and BoltzTraP2 26.3.1", "known_error": "In our tests on 28 metals, its plasma frequencies missed the measured ones by 13% in the median and were mostly too high, most of all in the magnets Fe and FeSn, at 1.7 and 2.6 times the measured."}, "notes": ["BoltzTraP2 interpolated the bands from 1139 irreducible k-points. The sums over the Fermi surface are at 300 K, without spin–orbit coupling. The plasma frequency is Drude's, unscreened. All electrons are taken to have one mean free path λ, which isn't calculated. Correlations that make electrons heavier are left out."], "values": {"plasma_frequency_eV": 6.42, "rms_fermi_velocity_1e5_m_per_s": 9.98, "resistivity_times_mean_free_path_1e-16_ohm_m2": 12.6, "lowest_plasma_frequency_eV": 5.2, "highest_plasma_frequency_eV": 7.07, "resistivity_times_mean_free_path_along_best_axis_1e-16_ohm_m2": 10.8, "resistivity_times_mean_free_path_along_worst_axis_1e-16_ohm_m2": 17.5}, "structure": {"cell": {"a": 4.241, "b": 3.974, "c": 7.862, "beta": 92.34}, "sites": [["Au", "1a", 0, 0, 0], ["Au", "1a", 0.4507, 0, 0.7476], ["Au", "1b", 0.6673, 0.5, 0.5238], ["Al", "1b", 0.0506, 0.5, 0.7789], ["Bi", "1a", 0.1099, 0, 0.3947], ["Bi", "1b", 0.5507, 0.5, 0.1366]], "relaxed_in": "r²SCAN", "starting_structure": "a calculated one from the Alexandria database"}, "ground_state": {"method": "r²SCAN", "program": "dft", "energy_above_hull_meV_per_atom": 86, "magnetic_order": "none"}, "notes_on_the_results": {"notes": ["The plasma frequency is 7.07 eV along b, 6.84 at 15° from a and 5.20 at 15° from the normal to the ab plane, with a root mean square of 6.42. On their own k-mesh, these sums have 0.35 states per eV and atom at the Fermi level.", "The resistivity times λ is 10.8 × 10⁻¹⁶ Ω m² along b, 11.3 at 13° from a and 17.5 at 13° from the normal to the ab plane, with a harmonic mean of 12.6.", "The remaining notes are on the crystal's structure and ground state.", "The crystal's relaxation began in space group P1 with 6 atoms in the primitive cell, and ended within 0.03 Å of the higher symmetry of space group Pm."]}, "run_times": {"this_property": ["r²SCAN single point with band energies (6 atoms, 336 k-points, bands at 161 k-points): 29 s on 4 vCPUs (AMD EPYC).", "r²SCAN single point with band energies, 4 runs (6 atoms, 336 k-points): from 16 s (bands at 436 k-points) to 21 s (bands at 1,139 k-points) on 16 vCPUs (AMD EPYC), summing to 73 s.", "BoltzTraP2, band interpolation and Boltzmann transport, 3 runs (6 atoms): from 12 s (6 bands, 1,139 irreducible k-points) to 16 s (6 bands, 436 irreducible k-points) on 4 vCPUs (AMD EPYC), summing to 41 s.", "Together these used 24 vCPU-minutes."]}}